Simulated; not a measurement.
{"material": "rutile TiO₂ with 1 Al for Ti and 1 Sb for Ti in 8 formula units, in the lowest arrangement found, stress-free", "wanted": "its energy against competing phases", "series": ["rutile TiO₂ with 1 Al for Ti in 8 formula units, made neutral, in the lowest arrangement found, stress-free: what makes it neutral changes", "rutile TiO₂ with 1 Al for Ti and 1 M for Ti in 8 formula units, in the lowest arrangement found, stress-free: M changes", "rutile TiO₂ with n times 1 Al for Ti and 1 Sb for Ti, in the lowest arrangement found, stress-free: the share changes", "rutile TiO₂ with 1 M for Ti and 1 Sb for Ti in 8 formula units, in the lowest arrangement found, stress-free: M changes"], "method": "Plane-wave PAW DFT in VASP 6.6.1 (a patched build, r10), at 0 K and without spin, in a neutral periodic cell, Ti₆AlSbO₁₆. It has a cutoff of 600 eV, mostly the GW potentials, a correction for Pulay stress, and 16 k-points, moved a quarter of a step off Γ. The learned potential PET-MAD relaxed all 4 distinct arrangements of the added and missing atoms. It then searched for distortions from 37 shaken starts, and PBEsol relaxed its lowest 3 minima and went on from the lowest. Each functional relaxed the atoms and the lattice itself, and went on downhill wherever a vibration at Γ was unstable, alone or with a strain, whose stiffness was taken from the learned potential. So only distortions with this cell's period were tried. Each other phase has its own search and relaxations, in a cell and on a k-mesh of its own. The α-PbO₂-type and brookite cells had no test of their vibrations in DFT. HSE06's energies are for the r²SCAN+rVV10 structures, as PBEsol's on a fine k-mesh plus the hybrid's change from it on a coarse one.", "definitions": "A formula unit is that of the undoped host, TiO₂, with its share of any added or missing atoms. Energies have no zero-point or thermal part, and no surfaces. A cell's framework is the bonds of the cations on Ti's sites, up to 1.3 times each one's mean length. The cell counts as its phase while it keeps most of the ideal framework's bonds, gains few others, and keeps roughly its shape, so it may be tilted, distorted, or rebuilt around a dopant. Coordinations are Hoppe's effective ones.", "known_errors": ["Against measurements, where the first method is judged by marks that were set beforehand.", "The enthalpy from undoped rutile to anatase, brookite and α-PbO₂-type TiO₂, in r²SCAN+rVV10, PBEsol, the LDA and HSE06: 3 changes are off by 169%, 287%, 240% and 305% of their mean size (mark 50%); the sign is right in 0, 0, 0 and 0 of 3 (mark 100%). That misses.", "Every method here puts undoped anatase, brookite and α-PbO₂-type TiO₂ below rutile, though all three are measured to lie above it.", "In four cases, finer k-meshes moved these energies by up to 1.5 meV per formula unit (6% of that difference), and HSE06's by up to 4 meV (1% of that one).", "A doped cell is one arrangement, and not an average over them. So the arrangement, and the cell's shape, can decide the sign of a change, and of a trend with the share.", "The learned potential slightly favours polar forms. Of the first 135 cells that were searched again from another seed, two ended lower, by 1 and 4 meV per formula unit. "], "the anatase phase's energy over the rutile one's, in meV per formula unit": {"r²SCAN+rVV10": 53.5, "PBEsol": -7.5, "LDA": 22.5, "HSE06": -29.7, "methods_agree_on_the_sign": "no"}, "the α-PbO₂-type phase's energy over the rutile one's, in meV per formula unit": {"r²SCAN+rVV10": -5.2, "PBEsol": -3.2, "LDA": -12.7, "HSE06": 15.8, "methods_agree_on_the_sign": "no"}, "the brookite phase's energy over the rutile one's, in meV per formula unit": {"r²SCAN+rVV10": 30.2, "PBEsol": 5.3, "LDA": 16.6, "HSE06": 7.6, "methods_agree_on_the_sign": "yes"}, "changes": {"from": "rutile TiO₂, stress-free", "the anatase phase's energy over the rutile one's, in meV per formula unit": {"r²SCAN+rVV10": 57.8, "PBEsol": 55.3, "LDA": 57.1, "HSE06": 61.6, "methods_agree_on_the_sign": "yes"}, "the α-PbO₂-type phase's energy over the rutile one's, in meV per formula unit": {"r²SCAN+rVV10": 21.4, "PBEsol": 19.2, "LDA": 15.8, "HSE06": 22.0, "methods_agree_on_the_sign": "yes"}, "the brookite phase's energy over the rutile one's, in meV per formula unit": {"r²SCAN+rVV10": 45.9, "PBEsol": 46.6, "LDA": 48.0, "HSE06": 48.4, "methods_agree_on_the_sign": "yes"}}, "each_phase_in_r²SCAN+rVV10": {"rutile": {"space_group": "Imm2", "a_b_c_A": [4.575, 4.575, 2.961], "volume_per_formula_unit_A3": 30.98, "mean_bond_A_and_coordination": {"Ti": [1.95, 5.9], "Sb": [1.977, 6.0], "Al": [1.919, 6.0]}, "framework's_bonds": {"ideal": 48, "lost": 0, "new": 0}, "largest_shift_from_an_ideal_site_A": 0.14, "HSE06_gap_eV": 3.49}, "anatase": {"space_group": "P-42m", "a_b_c_A": [3.765, 3.765, 9.614], "volume_per_formula_unit_A3": 34.06, "mean_bond_A_and_coordination": {"Ti": [1.945, 5.9], "Al": [1.903, 6.0], "Sb": [1.972, 6.0]}, "framework's_bonds": {"ideal": 48, "lost": 0, "new": 0}, "largest_shift_from_an_ideal_site_A": 0.06, "HSE06_gap_eV": 3.73}, "α-PbO₂-type": {"space_group": "C2", "a_b_c_A": [4.516, 5.489, 4.899], "volume_per_formula_unit_A3": 30.36, "mean_bond_A_and_coordination": {"Al": [1.919, 5.8], "Ti": [1.945, 5.7], "Sb": [1.981, 6.0]}, "framework's_bonds": {"ideal": 48, "lost": 0, "new": 0}, "largest_shift_from_an_ideal_site_A": 0.09, "HSE06_gap_eV": 3.78}, "brookite": {"space_group": "P1", "a_b_c_A": [9.149, 5.425, 5.151], "volume_per_formula_unit_A3": 31.96, "mean_bond_A_and_coordination": {"Ti": [1.943, 5.7], "Al": [1.904, 6.0], "Sb": [1.976, 6.0]}, "framework's_bonds": {"ideal": 48, "lost": 0, "new": 0}, "largest_shift_from_an_ideal_site_A": 0.16, "HSE06_gap_eV": 4.12}}, "run_times": ["a search with the learned potential PET-MAD, 4 runs (24 atoms): 76 to 131 s each on 16 vCPUs (AMD EPYC).", "PBEsol relaxation in VASP, 21 runs (24 atoms): 44 to 673 s each on 16 vCPUs (AMD EPYC, Intel Xeon).", "PBEsol forces on displaced atoms in VASP, 9 runs (24 atoms): 651 to 1,049 s each on 16 vCPUs (AMD EPYC, Intel Xeon).", "r²SCAN+rVV10 relaxation in VASP, 5 runs (24 atoms): 346 to 1,219 s each on 16 vCPUs (AMD EPYC, Intel Xeon).", "PBEsol permittivity and Born charges by perturbation theory in VASP, 3 runs (24 atoms): 847 to 1,471 s each on 16 vCPUs (AMD EPYC, Intel Xeon).", "r²SCAN+rVV10 forces on displaced atoms in VASP, 5 runs (24 atoms): 614 to 1,551 s each on 16 vCPUs (AMD EPYC, Intel Xeon).", "r²SCAN+rVV10 relaxation under constant forces in VASP, 2 runs (24 atoms): 938 to 1,125 s each on 16 vCPUs (AMD EPYC, Intel Xeon).", "r²SCAN+rVV10 levels on a fine mesh in VASP (24 atoms): 373 s on 16 vCPUs (Intel Xeon).", "PBEsol relaxation under constant forces in VASP, 2 runs (24 atoms): 331 to 479 s each on 16 vCPUs (AMD EPYC, Intel Xeon).", "PBEsol levels on a fine mesh in VASP, 5 runs (24 atoms): 185 to 418 s each on 16 vCPUs (AMD EPYC, Intel Xeon).", "LDA relaxation in VASP, 4 runs (24 atoms): 69 to 620 s each on 16 vCPUs (AMD EPYC, Intel Xeon).", "LDA forces on displaced atoms in VASP, 3 runs (24 atoms): 108 to 606 s each on 16 vCPUs (AMD EPYC, Intel Xeon).", "LDA permittivity and Born charges by perturbation theory in VASP (24 atoms): 1,246 s on 16 vCPUs (AMD EPYC).", "LDA relaxation under constant forces in VASP, 2 runs (24 atoms): 274 to 286 s each on 16 vCPUs (AMD EPYC).", "LDA levels on a fine mesh in VASP (24 atoms): 250 s on 16 vCPUs (AMD EPYC).", "HSE06 single point in VASP, 4 runs (24 atoms): 484 to 819 s each on 32 vCPUs (AMD EPYC).", "dielectric-dependent hybrid single point in VASP (24 atoms): 604 s on 32 vCPUs (AMD EPYC).", "a search with the learned potential PET-MAD, 2 runs (24 atoms): 83 to 92 s each on 32 vCPUs (AMD EPYC, Intel Xeon)."]}